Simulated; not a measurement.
{"series": "Guests making the same hops into vacancies of amorphous ZrB₂, in which only the guest changes", "guest": "Re", "host": "amorphous ZrB₂", "what": "One Re atom on a site of Zr, hopping into a vacancy of that site's element beside it. A real glass needn't diffuse by vacancies, which can close up, above all when it's warm.", "method": "Plane-wave PAW DFT in our DFT code, in neutral cells at the host's own lattice, with a Gaussian smearing of 0.1 eV and no vibrational terms. r²SCAN relaxed the atoms to about 0.025 eV/Å, and ran climbing-image elastic bands to 0.06, at the one k-point (¼, ¼, ¼) and without the program's default test that a top has only one unstable direction. Its energies are single points with a search for lower electronic states, on a shifted 2×2×2 mesh, with a smooth cutoff centred on 510 eV, and are extrapolated to no smearing. PBEsol and RPBE have the same structures, scaled to the host's volume in that functional, with no relaxation or search of their own, so a very low barrier can come out negative. They start from r²SCAN's state, or for a foreign guest from V to Ni afresh, with a moment on it.", "search": "The learned potential PET-MAD-S 1.6 tried 24 random vacancies, each with up to three of its nearest like atoms. 23 stayed open at both ends of a hop with a barrier, and each took its easiest such hop. r²SCAN ran 12 of them for the host's own atom, and these are among those that it confirmed. So they aren't a fair sample of all its sites, and probably favour that atom over a guest. A guest starts from that atom's band. The potential also relaxed three bowed paths for it, and r²SCAN ran the lowest that went another way, if that was about as low. Other neighbours' hops, and the vacancy's way back round the guest, weren't tried.", "definitions": "The substitution energy is that of exchanging a host atom for the guest, with both elements as reservoirs. It and the binding count from any lower state to which the host relaxed once its atom was put back (host_settled_by_eV). A vacancy's formation energy is against its own element too. The binding is positive where the guest makes the vacancy cheaper to form. The barrier is the path's top over its start. The activation over the host's own atom is the guest's barrier, less that atom's on the same hop and less the binding. An element's reference is its crystal, relaxed in each functional: hexagonal close-packed Re; hexagonal close-packed Zr. A rate is (kT/h) exp(−barrier/kT), with that prefactor assumed, for a guest that is already at the start. It ignores the hop back, and so is no rate of diffusion. Neighbours lie within 0.45 Å of the sum of the two covalent radii. Charges and volumes are Bader's, and are null where the program warned of unstable basins at or beside the guest, and for Be, whose charges proved erratic. Moments are Hirshfeld's, and in a host that is otherwise no magnet a small one on the cell alone may be an artefact. atoms_near lists those within 3.6 Å of the guest, by their x, y and z from it in Å. band is at the one k-point, and gives each image's distance of the guest from its start in Å, and its energy in eV. Of the other bands, an unfinished one was usually stopped as too high, so its top is no saddle, and one to no well ends under 0.05 eV below its top. band's_warnings are the program's own codes. estimated_change_at_a_relaxed_volume_eV comes from the pressures and the bulk modulus, and isn't included in any value.", "lab_check": "This sort of host hasn't been checked. In metallic glasses, changes between guests in the main method's mean activation over the host's own atom missed those in measured activation energies of diffusion by 105% of their size.", "known_errors": "Sites differ, and one guest's barriers in one host scatter by a median 60% of their mean. A missed path leaves a barrier too high. Twice as many bowed paths from another seed moved 48 barriers by a mean of 0.000 eV (0.0% of their mean size). Going from the one k-point to the mesh moved 1309 barriers of voids and vacancies by a mean of 0.05 eV (5% of their mean size), and a 3×3×3 mesh then moved 16 voids' barriers by a mean of 0.02 eV (1% of their mean size). VASP's r²SCAN, on the same structures, differed from 23 barriers by a mean of 0.005 eV (0.5% of their mean size). The test of a top's order left 13 voids' barriers unchanged, 12 of them in metallic glasses. Three more, in trial cells of nitrides, gave no comparison, as the repeat found a lower start. No larger cell was tried.", "the_host": {"cells": "3 periodic cells with no surface, chosen from four or five for a low energy and no strong Bragg peak, though so small a cell can be partly ordered or demixed. Learned potentials quenched them from the melt (NEP89, under 1 GPa, at about 9 and 40 K/ps). The learned PET-MAD-S 1.6 annealed each briefly and kept whichever of 600 or more local disturbances, swaps of unlike atoms among them, lowered it, and r²SCAN relaxed it to about zero stress. Such a glass can still settle further, and a deposited film can be more porous, less pure or crystalline.", "atoms_in_a_cell": {"B": 80, "Zr": 40}, "in_r²SCAN_without_spin": {"density_g_cm3": 5.58, "one_cell's_rough_bulk_modulus_GPa": 190, "states_at_the_Fermi_level_per_eV_and_atom": 0.25, "mean_Bader_charges_e": {"B": -0.79, "Zr": 1.57}}}, "over_the_hops": {"on_Zr_sites": {"substitution_energy_eV": {"count": 4, "mean": {"r²SCAN": 1.73, "PBEsol": 1.67, "RPBE": 1.59}, "r²SCAN's_range": [0.63, 2.63], "r²SCAN's_standard_error": 0.5, "methods'_agreement_beyond_0.05_eV": {"on_each_member's_sign": {"agree": 4, "disagree": 0}, "on_each_pair's_order": {"agree": 6, "disagree": 0}}}, "binding_to_the_vacancy_eV": {"count": 4, "mean": {"r²SCAN": 0.11, "PBEsol": 0.15, "RPBE": 0.11}, "r²SCAN's_range": [-0.24, 0.45], "r²SCAN's_standard_error": 0.15, "methods'_agreement_beyond_0.05_eV": {"on_each_member's_sign": {"agree": 3, "disagree": 0, "too_close_to_tell": 1}, "on_each_pair's_order": {"agree": 6, "disagree": 0}}}, "barrier_eV": {"count": 4, "mean": {"r²SCAN": 2.38, "PBEsol": 2.54, "RPBE": 2.36}, "r²SCAN's_range": [1.77, 3.14], "r²SCAN's_standard_error": 0.32, "methods'_agreement_beyond_0.05_eV": {"on_each_member's_sign": {"agree": 4, "disagree": 0}, "on_each_pair's_order": {"agree": 6, "disagree": 0}}}, "activation_over_the_host's_own_atom_eV": {"count": 4, "mean": {"r²SCAN": 0.97, "PBEsol": 0.99, "RPBE": 0.92}, "r²SCAN's_range": [-0.16, 2.53], "r²SCAN's_standard_error": 0.58, "methods'_agreement_beyond_0.05_eV": {"on_each_member's_sign": {"agree": 4, "disagree": 0}, "on_each_pair's_order": {"agree": 6, "disagree": 0}}}}}, "hops": [{"hop": 1, "cell": 1, "between_sites_of": "Zr", "barrier_eV": {"r²SCAN": 1.93, "RPBE": 1.92}, "end_over_start_eV": {"r²SCAN": -1.04, "PBEsol": -0.76, "RPBE": -0.91}, "substitution_energy_eV": {"r²SCAN": 2.53, "PBEsol": 2.5, "RPBE": 2.34}, "binding_to_the_vacancy_eV": {"r²SCAN": 0.45, "PBEsol": 0.47, "RPBE": 0.42}, "activation_over_the_host's_own_atom_eV": {"r²SCAN": 0.4, "PBEsol": 0.45, "RPBE": 0.39}, "barrier_of_the_host's_own_atom_eV": {"r²SCAN": 1.09, "PBEsol": 1.2, "RPBE": 1.11}, "vacancy's_formation_energy_with_no_guest_eV": {"r²SCAN": 4.15, "PBEsol": 4.43, "RPBE": 3.87}, "log10_of_the_hop's_rate_per_s": {"100 °C": {"r²SCAN": -13.2, "PBEsol": -15.8, "RPBE": -13.1, "spread": 2.7}, "400 °C": {"r²SCAN": -1.3, "PBEsol": -2.8, "RPBE": -1.3, "spread": 1.5}}, "in_r²SCAN": {"with_no_vacancy": {"distance_from_the_site_Å": 0.5, "neighbours": {"B": {"count": 8, "shortest_Å": 2.24, "mean_Å": 2.45}, "Zr": {"count": 7, "shortest_Å": 2.81, "mean_Å": 3.19}}, "charge_e": 0.03, "volume_Å³": 18.3, "moment_μB": 0.0}, "at_the_start": {"neighbours": {"B": {"count": 8, "shortest_Å": 2.19, "mean_Å": 2.41}, "Zr": {"count": 6, "shortest_Å": 2.85, "mean_Å": 3.23}}, "charge_e": 0.18, "volume_Å³": 18.6, "moment_μB": 0.0, "atoms_near": "B -1.16 -0.36 -1.82; B 1.67 0.81 -1.24; B -0.49 -1.91 -1.18; B 2.24 -0.72 -0.47; B 1.16 -2.08 -0.56; B -1.64 1.84 0.13; B -2.10 -1.29 -0.69; B 0.93 1.03 2.29; Zr 1.37 -1.46 2.03; Zr 1.00 -0.83 -2.75; B 0.01 -3.11 0.30; Zr 0.06 2.98 1.06; Zr 2.86 1.37 0.79; Zr -3.38 0.31 0.61; B 0.29 0.03 3.51"}, "at_the_top": {"neighbours": {"B": {"count": 7, "shortest_Å": 2.01, "mean_Å": 2.36}, "Zr": {"count": 4, "shortest_Å": 2.88, "mean_Å": 3.11}}, "charge_e": 0.21, "volume_Å³": 19.7, "moment_μB": 0.7, "cell's_moment_μB": 0.8, "moment's_size_in_each_method_μB": {"r²SCAN": 0.7, "PBEsol": 0.0, "RPBE": 0.3}, "atoms_near": "B -0.39 -1.26 -1.52; B -1.16 1.63 0.97; B -1.32 -1.81 -0.18; B -1.87 1.28 -0.49; B -0.40 2.37 -0.42; B 2.43 -0.01 -0.68; B 0.28 -2.66 -0.52; Zr -2.59 -0.38 1.21; Zr 1.03 2.22 1.56; B -0.50 -0.64 -3.09; Zr -2.67 -0.51 -1.91; Zr 1.80 -1.64 -2.27; B -1.55 1.52 2.57; B 1.82 0.33 2.91; B 3.07 -1.57 0.04; B 2.00 -2.91 -0.09"}, "moving_most_across_the_top": "the guest", "at_the_end": {"neighbours": {"B": {"count": 8, "shortest_Å": 2.12, "mean_Å": 2.34}, "Zr": {"count": 7, "shortest_Å": 2.99, "mean_Å": 3.26}}, "charge_e": 0.2, "volume_Å³": 16.6, "moment_μB": 0.0}, "jump_Å": 2.68, "neighbours_left_behind": 9, "other_atoms_that_moved_over_1_Å": [], "band": [[0.0, 0.0], [0.5, 1.03], [1.2], [1.7, 1.54], [2.2, 1.02], [2.7, -0.8], [2.7, -1.08]], "moved_with_spin": false, "rise_in_the_cell's_pressure_from_start_to_top_GPa": 0.77, "estimated_change_at_a_relaxed_volume_eV": {"barrier": 0.04}}}, {"hop": 2, "cell": 1, "between_sites_of": "Zr", "barrier_eV": {"r²SCAN": 1.77, "PBEsol": 1.96, "RPBE": 1.83}, "end_over_start_eV": {"r²SCAN": 0.57, "PBEsol": 0.63, "RPBE": 0.66}, "substitution_energy_eV": {"r²SCAN": 2.63, "PBEsol": 2.6, "RPBE": 2.42}, "binding_to_the_vacancy_eV": {"r²SCAN": 0.22, "PBEsol": 0.28, "RPBE": 0.2}, "activation_over_the_host's_own_atom_eV": {"r²SCAN": -0.16, "PBEsol": -0.27, "RPBE": -0.09}, "barrier_of_the_host's_own_atom_eV": {"r²SCAN": 1.7, "PBEsol": 1.94, "RPBE": 1.72}, "vacancy's_formation_energy_with_no_guest_eV": {"r²SCAN": 3.8, "PBEsol": 4.2, "RPBE": 3.57}, "log10_of_the_hop's_rate_per_s": {"100 °C": {"r²SCAN": -11.0, "PBEsol": -13.6, "RPBE": -11.8, "spread": 2.6}, "400 °C": {"r²SCAN": -0.1, "PBEsol": -1.5, "RPBE": -0.6, "spread": 1.4}}, "in_r²SCAN": {"with_no_vacancy": {"distance_from_the_site_Å": 0.3, "neighbours": {"B": {"count": 8, "shortest_Å": 2.29, "mean_Å": 2.39}, "Zr": {"count": 7, "shortest_Å": 2.89, "mean_Å": 3.27}}, "charge_e": 0.23, "volume_Å³": 17.8, "moment_μB": 0.0}, "at_the_start": {"neighbours": {"B": {"count": 8, "shortest_Å": 2.27, "mean_Å": 2.36}, "Zr": {"count": 6, "shortest_Å": 2.94, "mean_Å": 3.21}}, "charge_e": 0.18, "volume_Å³": 17.7, "moment_μB": 0.0}, "at_the_top": {"neighbours": {"B": {"count": 8, "mean_Å": 2.33}, "Zr": {"count": 3, "shortest_Å": 3.16, "mean_Å": 3.29}}, "charge_e": 0.35, "volume_Å³": 20.0, "moment_μB": 0.4, "cell's_moment_μB": 0.4, "moment's_size_in_each_method_μB": {"r²SCAN": 0.4, "PBEsol": 0.0, "RPBE": 0.0}, "atoms_near": "B -1.10 -1.51 1.03; B -0.28 2.12 0.12; B -0.88 1.48 1.47; B 1.41 1.77 -0.10; B 0.44 -1.69 -1.45; B -1.74 -0.05 1.53; B 0.89 1.82 1.62; B -1.25 -2.22 -0.61; B 2.18 -1.68 -0.86; Zr 1.77 0.04 -2.61; Zr -0.14 2.41 -2.15; B 2.85 -1.74 0.85; Zr 0.79 -3.37 0.31; B 2.44 2.22 -1.34; B -1.58 -3.06 0.99; B -2.35 1.41 2.31"}, "moving_most_across_the_top": "the guest", "at_the_end": {"neighbours": {"B": {"count": 9, "shortest_Å": 2.24, "mean_Å": 2.44}, "Zr": {"count": 6, "shortest_Å": 2.76, "mean_Å": 3.28}}, "charge_e": 0.18, "volume_Å³": 17.9, "moment_μB": 0.0}, "jump_Å": 3.56, "neighbours_left_behind": 11, "other_atoms_that_moved_over_1_Å": ["B 1.1"], "band": [[0.0, 0.0], [0.9, 0.89], [1.2, 0.9], [0.1, 0.06], [1.4, 1.4], [2.4, 1.86], [3.3, 1.0], [3.6, 0.62]], "moved_with_spin": false, "rise_in_the_cell's_pressure_from_start_to_top_GPa": 0.29, "estimated_change_at_a_relaxed_volume_eV": {"barrier": 0.01}}}, {"hop": 3, "cell": 2, "between_sites_of": "Zr", "barrier_eV": {"r²SCAN": 2.68, "PBEsol": 2.91, "RPBE": 2.61}, "end_over_start_eV": {"r²SCAN": 1.13, "PBEsol": 1.17, "RPBE": 1.12}, "substitution_energy_eV": {"r²SCAN": 1.13, "PBEsol": 1.01, "RPBE": 1.03}, "binding_to_the_vacancy_eV": {"r²SCAN": 0.02, "PBEsol": 0.07, "RPBE": 0.03}, "activation_over_the_host's_own_atom_eV": {"r²SCAN": 1.12, "PBEsol": 1.13, "RPBE": 1.01}, "barrier_of_the_host's_own_atom_eV": {"r²SCAN": 1.54, "PBEsol": 1.71, "RPBE": 1.58}, "vacancy's_formation_energy_with_no_guest_eV": {"r²SCAN": 5.12, "PBEsol": 5.4, "RPBE": 4.78}, "log10_of_the_hop's_rate_per_s": {"100 °C": {"r²SCAN": -23.3, "PBEsol": -26.3, "RPBE": -22.4, "spread": 3.9}, "400 °C": {"r²SCAN": -6.9, "PBEsol": -8.6, "RPBE": -6.4, "spread": 2.2}}, "in_r²SCAN": {"with_no_vacancy": {"distance_from_the_site_Å": 0.2, "neighbours": {"B": {"count": 10, "shortest_Å": 2.3, "mean_Å": 2.47}, "Zr": {"count": 5, "shortest_Å": 2.94, "mean_Å": 3.03}}, "charge_e": 0.13, "volume_Å³": 16.9, "moment_μB": 0.0}, "at_the_start": {"neighbours": {"B": {"count": 10, "shortest_Å": 2.29, "mean_Å": 2.44}, "Zr": {"count": 5, "shortest_Å": 2.91, "mean_Å": 3.14}}, "charge_e": 0.22, "volume_Å³": 16.8, "moment_μB": 0.0, "atoms_near": "B 1.27 0.89 -1.69; B -2.09 -0.82 0.59; B 1.92 -0.64 -1.16; B -0.74 -1.91 1.11; B 0.45 1.48 1.76; B 1.25 0.01 1.99; B 0.18 -2.41 -0.30; B -1.10 1.99 1.31; B 0.01 2.06 -1.68; B -0.76 2.56 -0.28; Zr -2.52 0.86 -1.18; Zr -1.07 -0.17 2.79; Zr 2.81 1.05 0.50; Zr 0.04 -1.51 -2.69"}, "at_the_top": {"neighbours": {"B": {"count": 5, "shortest_Å": 2.04, "mean_Å": 2.22}, "Zr": {"count": 3, "shortest_Å": 2.92, "mean_Å": 3.07}}, "charge_e": 0.28, "volume_Å³": 19.7, "moment_μB": 0.5, "cell's_moment_μB": 0.6, "moment's_size_in_each_method_μB": {"r²SCAN": 0.5, "PBEsol": 0.0, "RPBE": 0.0}, "atoms_near": "B 1.13 0.49 -1.62; B -1.14 -1.60 -0.63; B 0.37 1.14 1.83; B -1.92 -1.03 0.85; B 0.09 1.82 -1.71; Zr 1.95 2.15 0.28; B 0.29 -2.76 -0.99; B 2.76 0.11 -1.03; B -0.53 2.56 1.58; Zr -0.94 -0.62 -2.86; B 2.02 0.70 2.36; Zr -2.03 0.84 2.34; B -3.20 0.03 0.37; B -1.62 -1.62 2.51"}, "moving_most_across_the_top": "the guest", "at_the_end": {"neighbours": {"B": {"count": 7, "shortest_Å": 2.11, "mean_Å": 2.37}, "Zr": {"count": 6, "shortest_Å": 3.0, "mean_Å": 3.44}}, "charge_e": 0.45, "volume_Å³": 17.7, "moment_μB": 0.0}, "jump_Å": 2.72, "neighbours_left_behind": 10, "other_atoms_that_moved_over_1_Å": [], "band": [[0.0, 0.0], [0.3, 0.34], [0.8, 1.17], [1.4, 2.61], [1.9, 1.97], [2.4, 1.34], [2.7, 1.03]], "moved_with_spin": false, "rise_in_the_cell's_pressure_from_start_to_top_GPa": 1.04, "estimated_change_at_a_relaxed_volume_eV": {"barrier": 0.07}}}, {"hop": 4, "cell": 3, "between_sites_of": "Zr", "doubts": ["Some of these results are doubtful; see the notes after them."], "barrier_eV": {"r²SCAN": 3.14, "PBEsol": 3.18, "RPBE": 3.05}, "end_over_start_eV": {"r²SCAN": 2.37, "PBEsol": 2.19, "RPBE": 2.2}, "substitution_energy_eV": {"r²SCAN": 0.63, "PBEsol": 0.59, "RPBE": 0.6}, "binding_to_the_vacancy_eV": {"r²SCAN": -0.24, "PBEsol": -0.23, "RPBE": -0.21}, "activation_over_the_host's_own_atom_eV": {"r²SCAN": 2.53, "PBEsol": 2.67, "RPBE": 2.34}, "barrier_of_the_host's_own_atom_eV": {"r²SCAN": 0.85, "PBEsol": 0.74, "RPBE": 0.92}, "vacancy's_formation_energy_with_no_guest_eV": {"r²SCAN": 3.72, "PBEsol": 4.1, "RPBE": 3.45}, "log10_of_the_hop's_rate_per_s": {"100 °C": {"r²SCAN": -29.5, "PBEsol": -30.1, "RPBE": -28.3, "spread": 1.8}, "400 °C": {"r²SCAN": -10.4, "PBEsol": -10.7, "RPBE": -9.7, "spread": 1.0}}, "in_r²SCAN": {"with_no_vacancy": {"distance_from_the_site_Å": 0.1, "neighbours": {"B": {"count": 9, "shortest_Å": 2.16, "mean_Å": 2.37}, "Zr": {"count": 7, "shortest_Å": 2.84, "mean_Å": 3.23}}, "charge_e": 0.14, "volume_Å³": 16.8, "moment_μB": 0.0}, "at_the_start": {"neighbours": {"B": {"count": 9, "shortest_Å": 2.14, "mean_Å": 2.36}, "Zr": {"count": 6, "shortest_Å": 2.83, "mean_Å": 3.22}}, "charge_e": 0.3, "volume_Å³": 17.4, "moment_μB": 0.0, "atoms_near": "B 0.10 0.48 2.09; B -1.36 1.06 1.41; B 0.20 -0.30 -2.27; B -0.02 -2.23 0.57; B 0.91 -1.35 1.65; B 1.50 0.67 -1.63; B -1.40 0.33 -1.95; B -2.49 -0.16 0.55; B 2.54 0.76 -0.34; Zr 1.94 -1.78 -1.04; Zr -1.23 -2.22 -1.50; Zr -1.49 -1.43 2.59; Zr 2.63 0.37 2.09; Zr -0.08 2.34 -2.48; Zr -2.53 2.26 -0.46"}, "at_the_top": {"neighbours": {"B": {"count": 4, "shortest_Å": 2.19, "mean_Å": 2.23}, "Zr": {"count": 5, "shortest_Å": 2.93, "mean_Å": 3.23}}, "charge_e": 0.28, "volume_Å³": 21.2, "moment_μB": 1.4, "cell's_moment_μB": 1.8, "moment's_size_in_each_method_μB": {"r²SCAN": 1.4, "PBEsol": 0.5, "RPBE": 1.1}, "atoms_near": "B -0.39 -1.29 1.73; B 0.97 -0.80 -1.81; B 2.08 -0.73 -0.52; B -1.87 -0.58 1.14; B -2.08 1.12 1.61; Zr -0.65 0.74 -2.76; B -0.37 -1.80 -2.39; Zr 2.15 -1.23 1.89; Zr -2.98 0.67 -0.68; B 3.10 0.39 0.34; B -1.74 2.59 0.58; B -2.03 -1.25 -2.20; B 0.47 2.71 -1.75; B -1.46 2.64 -1.36; Zr 2.32 1.22 -2.19; B 0.33 -3.00 1.60; B 0.09 -1.18 3.32; B 1.77 3.05 -0.49; Zr 1.25 -3.16 -1.06"}, "moving_most_across_the_top": "the guest", "at_the_end": {"neighbours": {"B": {"count": 7, "shortest_Å": 2.09, "mean_Å": 2.42}, "Zr": {"count": 4, "shortest_Å": 3.04, "mean_Å": 3.24}}, "charge_e": 0.21, "volume_Å³": 19.2, "moment_μB": 0.0}, "jump_Å": 3.27, "neighbours_left_behind": 13, "other_atoms_that_moved_over_1_Å": ["B 1.0"], "band": [[0.0, 0.0], [0.4, 0.63], [1.7, 3.38], [2.4, 2.69], [3.0, 2.66], [3.0, 2.3], [3.0, 2.83], [3.3, 2.23]], "other_bands'_tops_eV": ["3.39"], "moved_with_spin": false, "rise_in_the_cell's_pressure_from_start_to_top_GPa": -0.32, "estimated_change_at_a_relaxed_volume_eV": {"barrier": -0.01}}, "notes_on_the_results": {"doubts": ["The single points' electronic states put r²SCAN's barrier about 0.2 eV lower than those in which the atoms were moved."]}}], "run_times": ["r²SCAN relaxations and elastic bands in our DFT code, for a hop into a vacancy, 4 runs (119 atoms): 21 to 36 s each on one H200.", "searches for lower electronic states, and single points in r²SCAN, PBEsol and RPBE, in our DFT code, 5 runs (119 to 120 atoms): 20 to 60 s each on one H200.", "a search for paths on the learned potential PET-MAD-S 1.6, 4 runs (119 atoms): 506 to 634 s each on 4 vCPUs (Intel Xeon).", "r²SCAN relaxations and elastic bands in our DFT code, for a hop into a vacancy, 4 runs (119 atoms): 23 to 47 s each on one H100.", "searches for lower electronic states, and single points in r²SCAN, PBEsol and RPBE, in our DFT code, 10 runs (119 to 120 atoms): 22 to 78 s each on one H100.", "r²SCAN relaxations in our DFT code, of a guest on the host's site, 4 runs (120 atoms): 111 to 159 s each on 8 vCPUs (AMD EPYC 9755).", "r²SCAN relaxation of an element's crystal in our DFT code, 2 runs (2 atoms): 12 to 13 s each on 8 vCPUs (AMD EPYC).", "PBEsol relaxation of an element's crystal in our DFT code, 2 runs (2 atoms): 8 to 9 s each on 8 vCPUs (AMD EPYC).", "RPBE relaxation of an element's crystal in our DFT code, 2 runs (2 atoms): 9 to 10 s each on 8 vCPUs (AMD EPYC)."]}